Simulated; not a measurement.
{"formula": "KLi2Sc3S6", "space_group": "C2/m", "property": "spin–orbit splittings at the band edges", "method": {"name": "r²SCAN with spin–orbit coupling", "program": "dft", "known_error": "In our tests on 11 semiconductors with no atom heavier than tellurium, r²SCAN's split-off energies were typically 5% under the measured ones (in Carrier and Wei, arXiv:cond-mat/0403409), while its gaps are usually too narrow, and its spin splittings have had only one test against measurement (Sakano et al., arXiv:1205.3005)."}, "notes": ["The bands, and so the gap, were made self-consistent with spin–orbit coupling, with no atom moved.", "The crystal has an inversion, which with time reversal keeps every level twofold, so no band's spins are split.", "Coordinates of k are in the reciprocal axes of the conventional cell.", "The remaining notes are on the crystal's structure and ground state.", "The gap in r²SCAN is typically 20 to 30% too narrow, by our tests."], "values": {"r²SCAN_gap_without_the_coupling_eV": 2.0, "r²SCAN_gap_with_the_coupling_eV": 1.98, "valence_top_at": "Γ", "conduction_bottom_at": "zone-boundary point k = (1, 0, 0)", "valence_spin_splitting_meV": 0, "valence_spin_splitting_coefficient_α_eV_Å": 0, "conduction_spin_splitting_meV": 0, "conduction_spin_splitting_coefficient_α_eV_Å": 0}, "structure": {"cell": {"a": 17.397, "b": 3.751, "c": 7.831, "beta": 107.56}, "sites": [["K", "2a", 0, 0, 0], ["Li", "4i", 0.3172, 0, 0.6552], ["Sc", "2c", 0, 0, 0.5], ["Sc", "4i", 0.3307, 0, 0.1731], ["S", "4i", 0.1619, 0, 0.5859], ["S", "4i", 0.1778, 0, 0.069], ["S", "4i", 0.4861, 0, 0.2756]], "relaxed_in": "r²SCAN", "starting_structure": "a calculated one from the Alexandria database"}, "ground_state": {"method": "r²SCAN", "program": "dft", "energy_above_hull_meV_per_atom": 53, "magnetic_order": "none"}, "notes_on_the_results": {"notes": ["Without the coupling, the valence edge at Γ has three levels within 294 meV. With it, the second pair of levels there lies 60 meV lower than the first, and the third 325 meV lower. The closest fit to one threefold level has a split-off energy of 95 meV. That doesn't count as a value, since unrelated levels can fit an energy so far under their spread by chance.", "Without the coupling, the conduction edge isn't a threefold level that lies clear of the other bands, so it gets no split-off energy."]}, "run_times": {"this_property": ["r²SCAN+SOC single point with band energies (12 atoms, 36 k-points, with a search for the band edges over many further k-points): 7 s on 16 vCPUs (Intel Xeon)."]}}